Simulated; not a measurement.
{"step": "cyclo[C(CHCH2)CHCHCHCH]* → cyclo[C(CHCH)CHCHCHCH]* + H*", "face": "Mo(110)", "about": "Part of a network of reactions for the thermal atomic layer deposition of Mo on itself. The slab was cut from the crystal at rev-vdW-DF2's lattice (a = 3.149 Å), and is 6.7 Å thick, with its lowest 50% of atoms held. In rev-vdW-DF2's tests of this slab with Cl, CO and an adatom, a finer k-mesh than the energies' moved an energy of adsorption by up to 0.03 eV (1.5%), a wider cell (where the site was the same) by 0.02 eV (0.8%), and more held layers by 0.02 eV (0.9%), where the percentages are of those energies' mean size. ", "method": "Plane-wave PAW DFT in our DFT code. rev-vdW-DF2 made the structures and vibrations, from starts that learned potentials proposed, and r²SCAN+rVV10, optB88-vdW and RPBE are single points on those structures. optB88-vdW is close kin to rev-vdW-DF2, so their agreement shows little, and RPBE has no dispersion, so it binds large fragments too weakly. A star marks what is adsorbed. Each fragment is alone in its cell on a clean face, where a film that grows is crowded and rough. Energies are electronic, with no zero-point energy unless they say so. The slab is Mo64, with its lowest 32 atoms held, in a cell of 1.12 nm² by 22.5 Å, with a dipole correction. Its k-mesh is 2×2 shifted for structures and 3×3 for energies, which are extrapolated from a Gaussian smearing of 0.2 eV. Each energy had a search for lower electronic states. rev-vdW-DF2's also tested for a magnet, and the other methods have spin only where it found one. Wavenumbers are with the slab held still, so by the reduced mass the stretch of a bond to one of its atoms is too low, by up to about half where that atom is much the lighter. Reactants and products are each at their lowest found, and apart, from runs that aren't among those timed here. Atoms count as bonded within 1.22 times the sum of their covalent radii plus 0.1 Å, and hollows of different stacking aren't told apart.", "search": "The learned potential PET-MAD began 18 scans and 40 guesses with the bonds half made, and refined the lowest, which it also tried at 24 other places. Another learned potential climbed from 32 copies of the lowest tops. DFT tried 4 of the lowest paths, and a lower one may exist. Moves between sites and conformers are taken to be faster than the step. One calculator jumped between all these structures, which is the likely cause of any warning on its trajectory's energy.", "known_errors": ["Against 15 barriers of small molecules on Ru, Rh, Ir and NiAl, derived from measurements (three are those of functionals that match molecular beams, one of them RPBE), the mean absolute error was 0.41 eV (46% of the mean size) in rev-vdW-DF2, 0.50 (55%) in r²SCAN+rVV10, 0.35 (39%) in optB88-vdW and 0.16 (18%) in RPBE. On average rev-vdW-DF2 put the 7 from the gas 0.56 eV (77%) too low, the 5 splittings on the surface 0.29 eV (31%) too low and the 3 recombinations 0.28 eV (22%) too high. In rev-vdW-DF2, 29 differences between them of over 0.2 eV (0.87 on average) were 58% off, and 86% had the right sign. So rev-vdW-DF2 missed our pass mark (0.2 eV and 25%, with differences under 50% off and 85% right in sign). RPBE met it. Trends between faces are barely tested. No measured case had a halogen, a precursor or a large ligand, or was on Mo or a silicide.", "A random 162 steps were searched again on PET-MAD alone, about three times as hard and from another seed. In rev-vdW-DF2 its top was over 0.1 eV lower (about 14% of a typical barrier) in 24, and that much higher in 11. Only 10 of the lower ones were converged saddles that lead to the products, and those were at most 0.5 eV lower.", "As a test of the program alone, VASP made r²SCAN+rVV10 single points on the same structures for 1099 steps of smaller fragments without spin. Its barriers differed from our DFT code's by a mean 0.004 eV (0.6% of their mean size), and by at most 0.03."], "outcome": "The top is a saddle that was converged on DFT's forces, with a negative curvature along its mode. DFT relaxations from its two sides gave the structures before and after it. Those could stop at 0.05 eV/Å, so either may be a shelf and no true minimum.", "top_above_the_reactants_eV": {"rev-vdW-DF2": 0.72, "r²SCAN+rVV10": 0.72, "optB88-vdW": 0.79, "RPBE": 0.76, "range": "0.07 eV, 9% of their mean size (0.07 eV without RPBE)"}, "reaction_energy_eV": {"rev-vdW-DF2": -0.38, "r²SCAN+rVV10": -0.45, "optB88-vdW": -0.33, "RPBE": -0.32, "range": "0.13 eV, 35% of their mean size (0.12 eV without RPBE)", "signs": "agree"}, "rates": {"about": "By transition-state theory, at kT/h over the highest in free energy of the top and the two sides, with no tunnelling, diffusion or count of equivalent paths. Where two fragments meet, a constant is per site, and is to be multiplied by both coverages. The adsorbate's atoms vibrate harmonically on a rigid slab, with imaginary modes and those under 50 cm⁻¹ raised to that, which understates the entropy of what is loosely bound.", "°C": [200, 300, 400], "forward": {"rev-vdW-DF2_zero_point_change_to_the_top_eV": -0.14, "rev-vdW-DF2_prefactor_over_the_top_at_300_°C_per_s": "6.5e+12", "log10_rate_constant_per_s": {"rev-vdW-DF2": [6.7, 7.8, 8.6], "r²SCAN+rVV10": [6.7, 7.8, 8.6], "optB88-vdW": [5.9, 7.1, 8.0], "RPBE": [6.2, 7.4, 8.2], "range": [0.8, 0.7, 0.6], "range_without_RPBE": [0.8, 0.7, 0.6]}}, "backward": {"rev-vdW-DF2_zero_point_change_to_the_top_eV": 0.01, "rev-vdW-DF2_prefactor_over_the_top_at_300_°C_per_s": "8.9e+12", "log10_rate_constant_per_s": {"rev-vdW-DF2": [1.1, 3.2, 4.7], "r²SCAN+rVV10": [0.4, 2.6, 4.2], "optB88-vdW": [0.9, 3.1, 4.5], "RPBE": [1.4, 3.4, 4.9], "range": [1.0, 0.8, 0.7], "range_without_RPBE": [0.7, 0.6, 0.5]}}}, "in_rev-vdW-DF2": {"apart": {"cyclo[C(CHCH2)CHCHCHCH]*": "C to 3 Mo; C to 1 Mo (×4); C to 2 Mo (×2)", "cyclo[C(CHCH)CHCHCHCH]*": "C to 3 Mo; C to 2 Mo (×3); C to 1 Mo (×3)", "H*": "H to 3 Mo"}, "along_the_path": {"before": {"eV_against_the_top_on_the_structures_mesh": -0.34, "parting_C1–H3_Å": 1.12, "bonded": "C to 2 Mo (×3); C to 1 Mo (×4)"}, "top": {"eV_against_the_top_on_the_structures_mesh": 0.0, "parting_C1–H3_Å": 1.45, "bonded": "C to 3 Mo; H to 2 Mo; C to 2 Mo (×3); C to 1 Mo (×3)"}, "after": {"eV_against_the_top_on_the_structures_mesh": -1.1, "parting_C1–H3_Å": 3.23, "bonded": "C to 3 Mo; H to 3 Mo; C to 2 Mo (×3); C to 1 Mo (×3)"}}, "at_the_top": {"bonds_to_the_slab_Å": {"C1–Mo(s)": [2.29, 2.34, 2.39], "H3–Mo(s)": [1.93, 2.08], "C4–Mo(s)": [2.35, 2.44], "C6–Mo(s)": [2.21], "C7–Mo(s)": [2.46], "C9–Mo(s)": [2.19], "C11–Mo(s)": [2.32, 2.52], "C13–Mo(s)": [2.35, 2.56]}, "own_bonds_Å": {"C1–C4": 1.51, "C4–C6": 1.45, "C6–C7": 1.44, "C7–C9": 1.46, "C9–C11": 1.48, "C6–C13": 1.49, "C11–C13": 1.51}, "bader_charge_e": -1.78, "bader_charges_e": {"C1": -0.55, "C4": -0.24, "C6": -0.14, "C7": -0.19, "C9": -0.2, "C11": -0.27, "C13": -0.29}, "work_function_eV": {"clean": 4.84, "with_it": 4.06}, "d_band_centre_of_the_bonded_atoms_when_clean_eV": -0.21, "largest_move_of_a_slab_atom_Å": 0.21, "wavenumbers_cm-1": "891i 132 163 191 267 281 287 346 428 463 490 535 578 622 674 715 744 783 812 860 868 890 903 949 959 992 1012 1035 1122 1153 1219 1249 1264 1289 1369 1450 2900 2919 2976 3044 3048 3082", "structure_Å": "C1 0.00 0.00 1.69; H2 -0.59 0.23 2.60; H3 0.08 1.42 1.42; C4 1.43 -0.38 1.97; H5 2.04 0.29 2.60; C6 1.72 -1.79 2.14; C7 3.05 -2.36 2.25; H8 3.91 -1.81 2.63; C9 2.93 -3.81 2.34; H10 3.56 -4.41 3.00; C11 1.52 -4.15 2.10; H12 1.10 -5.03 2.58; C13 0.71 -2.87 2.03; H14 -0.16 -2.81 2.70; Mo(s) 1.35 0.97 0.05; Mo(s) -0.53 -1.63 0.17; Mo(s) -1.41 0.98 0.03; Mo(s) 2.38 -1.53 0.04; Mo(s) 3.17 -4.22 0.20; Mo(s) 0.45 -4.09 0.04"}}, "run_times": ["a search for a fragment's poses with the learned potential PET-MAD (78 atoms): 414 s on 16 vCPUs (AMD EPYC).", "a search for a step's saddles with the learned potential PET-MAD (78 atoms): 892 s on 16 vCPUs (Intel Xeon).", "rev-vdW-DF2 search for a saddle and its ends in our DFT code, with the learned potential PET-MAD choosing the steps, 2 runs (78 atoms): 738 to 777 s each on 16 vCPUs (AMD EPYC, Intel Xeon).", "rev-vdW-DF2 relaxation of a slab in our DFT code (64 atoms): 29 s on 16 vCPUs (AMD EPYC).", "rev-vdW-DF2 single point on a slab in our DFT code, with a search for lower electronic states, 3 runs (64 to 78 atoms): 19 to 1,258 s each on 16 vCPUs (AMD EPYC, Intel Xeon).", "r²SCAN+rVV10 single point on a slab in our DFT code, with a search for lower electronic states, 2 runs (64 to 78 atoms): 123 to 142 s each on 16 vCPUs (AMD EPYC).", "optB88-vdW single point on a slab in our DFT code, with a search for lower electronic states, 2 runs (64 to 78 atoms): 37 to 55 s each on 16 vCPUs (AMD EPYC).", "RPBE single point on a slab in our DFT code, with a search for lower electronic states, 2 runs (64 to 78 atoms): 32 to 72 s each on 16 vCPUs (AMD EPYC, Intel Xeon).", "searches for saddles and their ends with a learned potential, and not DFT (78 atoms): 21 s on one shared H100.", "rev-vdW-DF2 force constants of an adsorbate by finite differences in our DFT code, 3 runs (78 atoms): 340 to 629 s each on 16 vCPUs (AMD EPYC, Intel Xeon)."]}